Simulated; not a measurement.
{"formula": "La2CoAl4Ge2", "space_group": "I4/mmm", "property": "Bader charges", "method": {"name": "r²SCAN, with Bader's analysis of the density", "program": "our DFT code", "known_error": "In our tests on over 100 crystals, our DFT code's and VASP's mean charges of an element differed by 0.01 e in the median, and by about 0.3 e at most, in perchlorates, where our DFT code's match a calculation with all the electrons."}, "notes": ["A Bader charge is not an oxidation state: in a salt it's usually smaller, and in an alloy it also counts how the atoms share the space.", "Our own script averages the atoms' charges, and gives any maximum of the density on a bond between two like atoms of a non-metal or metalloid to those atoms.", "Electrons between the atoms, as in an electride, count as an atom's unless the density has a maximum there.", "The remaining notes are on the crystal's structure and ground state.", "r²SCAN puts the magnetic metals Cr, Fe and Co too low in energy beside many of their compounds, so one that has been made can seem unstable, most of all where that element is among its competing phases."], "caution": "The crystal's structure or ground state is in some doubt; see the notes after the results.", "values": {"mean_charges_e": {"La": 1.24, "Co": -3.95, "Al": 1.37, "Ge": -2.0}, "mean_basin_volumes_Å3": {"La": 24.1, "Co": 31.1, "Al": 10.1, "Ge": 30.6}}, "structure": {"cell": {"a": 4.222, "c": 20.309}, "sites": [["La", "4e", 0, 0, 0.1833], ["Co", "2a", 0, 0, 0], ["Al", "8g", 0, 0.5, 0.0623], ["Ge", "4e", 0, 0, 0.3484]], "relaxed_in": "r²SCAN", "starting_structure": "a guess, made by putting other elements into another crystal's structure, and relaxing or resizing it with learned potentials"}, "ground_state": {"method": "r²SCAN", "program": "our DFT code", "energy_above_hull_meV_per_atom": 33, "magnetic_order": "ferromagnetic", "kind_of_order_is_decided_in_this_method": false}, "notes_on_the_results": {"notes": ["The remaining notes are on the crystal's structure and ground state.", "The magnetic order is undecided, since a rougher run with opposed spins, which are slight within the atomic spheres, ended near or below parallel spins and wasn't followed up. DFT often gives a metal weak moments that the real one lacks, so this one's may not be real."]}, "run_times": {"this_property": ["Our DFT code, r²SCAN single point with Bader charges (9 atoms, 576 k-points, spin-polarised): 24 s on 16 vCPUs (AMD EPYC)."]}}